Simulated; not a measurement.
{"formula": "TmWO4Br", "space_group": "P-1", "property": "relaxed structure and formation energy", "method": {"name": "r²SCAN", "program": "our DFT code", "known_error": "On compounds of trivalent lanthanides with 4f in the core in our tests, it missed measured volumes by 1.5% and five formation enthalpies by 0.1 eV per atom on average. Its competing phases and elements may have used one too. Put on one zero, their energies agreed within 0.13 meV per atom in nine of ten, but about one magnetic run in fifty ended in another state."}, "notes": ["The values with spin–orbit coupling rest on a further run, with no atom moved. All the others leave it out. In our tests on six compounds, our DFT code and VASP differed by 0.01 eV per atom on average in the coupling's effect on the formation energy.", "The hull is built from a list of measured and predicted phases of these elements, in the same method. Most of those were relaxed by a learned potential and then loosely by DFT, which in a few left the potential's cell as it was.", "A label such as Tm1 counts that element's sites, in the structure's order.", "Our list of phases has no other structure of this formula, so none was compared.", "Tm is calculated as trivalent, with its 4f electrons held in the core, so their moment and levels are left out. Its PAW file is pslibrary's, regenerated with an added f projector that was set by agreement with VASP.", "Holding 4f in the core leaves false steps in formation energy from one lanthanide to the next. In our tests against measurement, and relative to La₂O₃, the sesquioxides in plain r²SCAN are bound too weakly by 0.4 eV for each Pr, 0.25 for Nd and 0.1 for Sm, and too strongly by up to 0.1 for Tb to Er and 0.2 for Tm. Gd's and Lu's, with 4f in the valence, are 0.15 and 0.2 too weak on that scale. The steps are smaller in alloys. The energy above the hull mostly cancels these steps. A frozen 4f shell overstates the lanthanides' contraction. In our r²SCAN tests against measured cells, insulators' volumes were typically 2% too large with Pr or Nd and 1 to 2% too small with Dy to Tm, against 0.5% too large with Y, La or Lu. Tm's empty 4f level may really lie below the conduction band, and narrow the gap.", "The gap in r²SCAN is usually too narrow, unless a real 4f level lies inside it.", "Its values with spin–orbit coupling are our DFT code's without it, plus the changes that VASP finds in r²SCAN, since our DFT code can't add it with our PAW files that hold 4f electrons in the core."], "structure": {"cell": {"a": 6.906, "b": 7.16, "c": 10.757, "alpha": 102.12, "beta": 108.46, "gamma": 95.4}, "sites": [["Tm", "2i", 0.1238, 0.3341, 0.2353], ["Tm", "2i", 0.1701, 0.0971, 0.7315], ["W", "2i", 0.2233, 0.817, 0.1331], ["W", "2i", 0.2675, 0.5831, 0.6254], ["O", "2i", 0.09, 0.0092, 0.1869], ["O", "2i", 0.1535, 0.6241, 0.1986], ["O", "2i", 0.1487, 0.7373, 0.9557], ["O", "2i", 0.1579, 0.7776, 0.7049], ["O", "2i", 0.1599, 0.4992, 0.4456], ["O", "2i", 0.23, 0.3882, 0.697], ["O", "2i", 0.464, 0.3479, 0.333], ["O", "2i", 0.506, 0.1064, 0.7967], ["Br", "2i", 0.2348, 0.9844, 0.4788], ["Br", "2i", 0.313, 0.2759, 0.016]], "relaxed_in": "r²SCAN", "before_relaxation": {"source": "a calculated one from the Materials Project", "space_group": "P-1", "cell": {"a": 6.984, "b": 7.263, "c": 10.937, "alpha": 102.91, "beta": 108.22, "gamma": 95.12}, "sites": [["Tm", "2i", 0.1222, 0.3366, 0.2333], ["Tm", "2i", 0.1656, 0.1025, 0.7304], ["W", "2i", 0.226, 0.8165, 0.1337], ["W", "2i", 0.2671, 0.5857, 0.6255], ["O", "2i", 0.095, 0.0141, 0.1888], ["O", "2i", 0.1466, 0.6286, 0.2011], ["O", "2i", 0.1502, 0.7317, 0.9547], ["O", "2i", 0.1577, 0.7846, 0.7057], ["O", "2i", 0.161, 0.4969, 0.4441], ["O", "2i", 0.2257, 0.3933, 0.6992], ["O", "2i", 0.4612, 0.3484, 0.3317], ["O", "2i", 0.5, 0.1136, 0.7967], ["Br", "2i", 0.2344, 0.9898, 0.4799], ["Br", "2i", 0.3092, 0.2767, 0.0166]]}}, "values": {"formation_energy_eV_per_atom": -2.764, "energy_above_hull_meV_per_atom": 0, "band_gap_eV": 2.91, "gap_is_direct": false, "least_direct_gap_eV": 3.16, "density_g_per_cm3": 6.79, "volume_Å3_per_atom": 17.35, "magnetic_order_without_4f_moments": "none", "formation_energy_with_spin_orbit_eV_per_atom": -2.744, "band_gap_with_spin_orbit_eV": 2.84, "least_direct_gap_with_spin_orbit_eV": 3.08, "dimensions_of_bonding": 3, "is_polar": false, "nearest_neighbours_Å": {"W–O": 1.76, "Tm–O": 2.19, "Tm–Br": 2.86}, "neighbours": {"Tm1": "6 O at 2.20 to 2.36 Å and 1 Br at 3.01 Å [1 more Br at 3.94 Å]", "Tm2": "4 O at 2.19 to 2.37 Å and 3 Br (2 at 2.86 and 1 at 2.90 Å)", "W1 and W2": "4 O at 1.76 to 1.83 Å [WO₄ tetrahedron, angles 105 to 117°]", "O1 and O4": "1 W at 1.82 to 1.83 Å and 2 Tm at 2.23 to 2.37 Å", "O2, O3, O5, O6, O7 and O8": "1 W at 1.76 to 1.78 Å and 1 Tm at 2.19 to 2.25 Å", "Br1": "2 Tm at 2.86 and 2.90 Å (107° apart)", "Br2": "2 Tm at 2.86 and 3.01 Å (136° apart)"}, "shortest_distances_of_other_pairs_Å": {"Tm–W": 3.51, "Tm–Tm": 3.68, "W–W": 3.72}, "lowest_mixture_of_other_formulas": [{"formula": "Tm2W3O12", "space_group": "C2/c", "share_of_atoms": 0.809, "formation_energy_eV_per_atom": -2.888, "structure_is_from": "the Materials Project"}, {"formula": "TmBr3", "space_group": "C2/m", "share_of_atoms": 0.191, "formation_energy_eV_per_atom": -2.151, "structure_is_by_analogy": true}], "energy_above_that_mixture_meV_per_atom": -16}, "notes_on_the_results": {"notes": ["DFT reaches this structure both by itself and after a learned potential has taken the relaxation's first steps. No distortion of lower symmetry was looked for, except any that an order of spins or orbitals brings, so the crystal may be unstable against one.", "Through its 6 O and 1 Br, Tm1 shares an edge with 1 Tm, and corners with 1 Tm and 6 W. Through its 4 O and 3 Br, Tm2 shares edges with 2 Tm, and corners with 1 Tm and 4 W. Through its 4 O, each W shares corners with 5 Tm.", "The formation energy is relative to hcp Tm (taken without spin, though weak 5d moments would lower that metal by about 25 meV per atom in r²SCAN with 4f frozen), bcc W, O₂ molecules and solid Br₂.", "The relaxed crystal is itself among the listed phases, one from the Materials Project, and the Materials Project or the COD lists a sample in its space group.", "No moments survive from a start with parallel spins.", "The band gap is indirect, from the zone-boundary point k = (0, 0.5, −0.5) to the zone-boundary point k = (0.5, 0, −0.5). The least direct gap lies at the zone-boundary point k = (0, 0.5, −0.5). Here k is in the reciprocal axes of the conventional cell.", "In VASP's r²SCAN, the gap with spin–orbit coupling is 2.84 eV, against 2.91 eV without it."]}, "run_times": {"relaxation_and_ground_state": ["The learned potential PET-OMat, first guess at the structure, which DFT may not use (28 atoms): 15 s on 4 vCPUs (AMD EPYC).", "Our DFT code, r²SCAN single point, 3 runs (28 atoms): from 15 s to 18 s (both of those: 24 k-points, spin-polarised) on 16 vCPUs (AMD EPYC), summing to 50 s.", "Our DFT code, r²SCAN relaxation, 3 runs (28 atoms): from 15 s (24 k-points, 2 steps) to 30 s (24 k-points, 11 steps) on 16 vCPUs (AMD EPYC), summing to 60 s.", "Our DFT code, r²SCAN single point with band energies, 3 runs (28 atoms, 24 k-points): from 18 s (bands at 15 k-points) to 46 s (bands at 92 k-points) on 16 vCPUs (AMD EPYC), summing to 84 s."]}}